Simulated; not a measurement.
{"formula": "ZnTiW(PO4)3", "space_group": "R3c", "property": "effective masses", "method": {"name": "r²SCAN+U without spin–orbit coupling or phonons, as the bare bands' conductivity masses, averaged over each edge's carriers at 300 K", "program": "The DFT code and BoltzTraP2 26.3.1"}, "notes": ["A carrier's mass is the harmonic mean over directions.", "The distance to the next band is the least at one k-point, among the states within 0.1 eV of the edge.", "A density-of-states mass is that of one band with both spins which would hold as many carriers.", "Spin–orbit coupling on its heavy atoms can change the masses markedly.", "The moments are held in their order, which a real crystal may have lost at 300 K. Another order, even of nearly the same energy, can halve or double a heavy mass.", "Values are capped at 50 mₑ. A heavier mass is only rough, and the interpolation's noise can make it far too light.", "These masses can depend strongly on the U, and with the same U two codes differed by a quarter in one of our tests. Real carriers in such a crystal may hop as small polarons, which are left out.", "Coordinates of k are in the reciprocal axes of the conventional cell.", "The remaining notes are on the crystal's structure and ground state.", "The gap in r²SCAN+U may be too narrow, but a U on Mo or W can also open a gap in a crystal that is really a metal.", "The magnetic orders were compared without spin–orbit coupling, which is strong on W, and can change which is lowest.", "r²SCAN+U can choose the wrong magnetic order, or give one to a crystal that really has none."], "caution": "Some of these results are doubtful; see the notes after them.", "structure": {"cell": {"a": 8.681, "c": 20.747}, "sites": [["Zn", "6a", 0, 0, -0.0012], ["Ti", "6a", 0, 0, 0.1443], ["W", "6a", 0, 0, 0.3571], ["P", "18b", 0.0085, 0.3015, 0.2488], ["O", "18b", 0.0017, 0.1907, 0.189], ["O", "18b", 0.0091, 0.1866, 0.9237], ["O", "18b", 0.0217, 0.2151, 0.3092], ["O", "18b", 0.1744, 0.4885, 0.2397]], "relaxed_in": "r²SCAN+U (U = 1.4 eV on Ti and 3 eV on W)", "starting_structure": "a calculated one from the Alexandria database"}, "values": {"electron_mass_mₑ": "over 50", "electron_masses_by_direction_mₑ": {"in the ab plane": "over 50", "along c": 43}, "electron_density_of_states_mass_mₑ": 17, "effective_density_of_conduction_states_at_300_K_per_cm3": 1.7e+21, "conduction_bottom_at": "zone-boundary point k = (0, 0.5, 1)", "distance_to_the_next_conduction_band_of_its_spin_eV": 0.0, "distance_to_the_conduction_bottom_of_the_other_spin_eV": 0.19, "hole_mass_mₑ": 5.9, "hole_masses_by_direction_mₑ": {"in the ab plane": 5.9, "along c": 5.8}, "hole_density_of_states_mass_mₑ": 6.4, "effective_density_of_valence_states_at_300_K_per_cm3": 4.1e+20, "valence_top_at": "zone-boundary point k = (0, 0.5, 1)", "distance_to_the_next_valence_band_of_its_spin_eV": 0.0, "distance_to_the_valence_top_of_the_other_spin_eV": 2.7}, "ground_state": {"method": "r²SCAN+U", "program": "dft", "energy_above_hull_meV_per_atom": 57, "magnetic_order": "ferromagnetic", "kind_of_order_is_decided_in_this_method": false}, "notes_on_the_results": {"notes": ["Electrons, whose edge lies at the zone-boundary point k = (0, 0.5, 1): 70 mₑ in the ab plane and 43.0 along c, with a harmonic mean of 58. Their density-of-states mass, that of one band with both spins which would hold as many carriers as all their valleys do, is 16.9 mₑ. At the edge's own wavevector, the next band of its spin lies 0.04 eV higher. Among the states within 0.1 eV of the edge, that vertical distance falls to zero. The other spin's edge lies about 0.19 eV higher.", "The real crystal may be a metal, without these band edges.", "The remaining notes are on the crystal's structure and ground state.", "Started from a learned potential's guess instead, DFT relaxes the crystal into another form, with space group Cc and 12.58 Å³ per atom, which is 16 meV per atom lower, and which the energy above the hull doesn't count.", "The lowest calculated mixture of competing phases rests on the fitted energy of W, with which that metal's compounds are usually off by 0.1 eV for each of its atoms, and seldom by over 0.3. Alloys and other metal-rich compounds of W are left out in r²SCAN+U, and one of them might lower the mixture.", "The magnetic order is undecided, since the lowest states are too close to rank with confidence.", "The gap depends on the order: in r²SCAN+U and on the same k-points, another state, with opposed spins and no net moment, has a gap that is 0.18 eV wider."], "on_the_method": {"known_error": "We have no test on magnets or on bands as narrow as its electrons' and holes', whose masses depend strongly on the functional and the U, and whose real carriers often hop as small polarons."}}, "run_times": {"this_property": ["r²SCAN+U single point with band energies, 5 runs (36 atoms, 108 k-points, spin-polarised): from 41 s (bands at 19 k-points) to 5.4 min (bands at 320 k-points) on 16 vCPUs (AMD EPYC), summing to 15 min.", "BoltzTraP2, band interpolation and Boltzmann transport (36 atoms, 16 bands, 239 irreducible k-points): 7 s on 4 vCPUs (AMD EPYC).", "Together these used 4.1 vCPU-hours."]}}